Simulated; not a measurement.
{"title": "A matched pair for the selective deposition of HfO₂: HfCp(NMe₂)₃, with benzotriazole as the inhibitor, on W(110) and on SiO₂", "precursor": "HfCp(NMe₂)₃ [(cyclopentadienyl)tris(dimethylamido)hafnium]", "inhibitor": "benzotriazole", "co-reactant": "H₂O [water]", "series": ["Selective deposition: HfCp(NMe₂)₃ [(cyclopentadienyl)tris(dimethylamido)hafnium], after each inhibitor, on two surfaces. The first is bare W(110), and the second is amorphous SiO₂ with 4.1 OH per nm²"], "method": "Plane-wave PAW DFT, on periodic slabs. Learned potentials quenched any glass and proposed the poses and paths, and r²SCAN+rVV10 refined the lowest, so it gives the structures, bond lengths and charges. The other functionals' energies are single points on those structures, with hybrids only where the slab has a gap. A lower pose or path may exist, and only a few sorts of first reaction were searched. On a layer those were up to three sorts at what is left of the surface, and one attack on the inhibitor.", "known_errors": "Such calculations failed our test of whether they predict a measured selectivity. A kinetic rule, which we fixed beforehand, turned their energies into a call of growth on one surface, on the other, or with no selectivity. It was right for 22 of 50 published cases (44%), where always saying “no selectivity” is right for 25. Of the 25 selective cases it got 6 and had 3 backwards, and it called 9 of the other 25 selective. Where all the functionals agreed it was right for 19 of 38. On 24 further cases it got 11, as does that same guess. This tests the slabs, the energies and that rule together, and says nothing of any one energy's accuracy. The simpler comparisons of rates that are given here weren't tested themselves, and neither they nor the methods' agreement should be read as a forecast of whether or where a film grows. Each surface is one small, ideal patch, which is taken to stay as it is. A rate is that of the most reactive site that was found, however scarce, so a face with few such sites can seem as reactive as one with many. Steps, grain boundaries, dirt, later reactions, the precursor's decomposition in the gas and the growth of nuclei are left out, so a ratio of first steps' rates isn't a film's selectivity. This method's transition states missed our check against measurements: r²SCAN+rVV10 put 18 of 19, mostly of small molecules on silicon and metals, lower against the gas than experiments do, and was off by 0.38 eV on average (76% of their mean size, or 3.7 decades in a rate at 250 °C), and rev-vdW-DF2 by 0.30 eV (59%). A second check judged r²SCAN+rVV10's mean errors by pass marks that we fixed beforehand. Its measurements are mostly of small molecules, and its desorptions mostly of weakly bound ones, near 200 K. The 55 free-energy barriers to desorption from metals were 22% off, mostly too high, which passes, but is no better than guessing one value for all (rev-vdW-DF2 was 30% off, mostly too low, and misses). Without Au and Ag r²SCAN+rVV10's error is 32%, which would miss. The 31 on bare oxides and graphite were 18% off, which passes (rev-vdW-DF2 was 29% off, and misses). The 20 prefactors of desorption were 1.5 decades off, mostly too high, which only just passes, but is no better than guessing one value for all. The 16 free-energy barriers to a first reaction on metals were 26% off, mostly too low, which misses (rev-vdW-DF2 was 26% off, mostly too low, and misses). The 14 free-energy barriers to a layer's decomposition on metals were 51% off, mostly too high, which misses, and is no better than guessing one value for all (rev-vdW-DF2 was 50% off, and misses). The worst was four times too high, in a perfect layer that left its fragments no free site, and 3 more layers gave no value. The 10 chances that a precursor reacts at a collision were 4.2 decades off, too high in 8, which misses, and is no better than guessing one value for all (rev-vdW-DF2 was 4.0 decades off, too high in 8, and misses). About half of those references are our estimates from the dose that saturates a face, whereas the calculation is for its best site. The 12 chances that H₂ or CH₄ reacts at a collision with a metal were 1.6 decades off, too high in 12, which passes (rev-vdW-DF2 was 1.0 decades off, too high in 10, and passes). The 43 full layers' densities were 27% off, which misses. On metals the outcome was right for 42 of 43 molecules that react on heating, and 18 of 27 that leave whole, which misses. Another 5 of its slowest cases hadn't ended. No rate was checked for a precursor of Mo, Ru or Hf, on a native oxide, or for any precursor on a layer. The SiO₂ slab isn't in its lowest form. The values here count from the slab as it was prepared, unless they say otherwise.", "definitions": "Energies are electronic ones, in eV, with no zero-point term. A binding energy, a top and a reaction energy count from the surface and the molecule apart, and are negative where they lie lower. A reaction's top is its highest saddle, or what stands in for one, and its products may lie higher still. Its barrier is that top above the whole molecule's bound state, as it's given. No barrier was searched between that state and the gas or a path's start, so the desorption barrier is taken as the binding's size. A reaction's values are those of the site where its path was followed, and its product may lie lower at another. A table of the fastest reaction's rates takes each method's own fastest at each temperature. But on a layer each reaction's way in from the gas was followed too, and gives the top where it's the harder step. A layer's loss counts from the intact layer, with any co-reactant apart. It's that of one of the better-held molecules, so a weaker one may go sooner, and the last ones later. A method that has no value for it is given r²SCAN+rVV10's in the fates. Those and the uptakes are a freshly dosed layer's, before any co-reactant. A star marks what is bound to the surface, and ·H a molecule or ligand that has taken up a hydrogen.", "rates": {"about": "Rates are by transition-state theory, from each named method's energies on r²SCAN+rVV10's structures, with a value for each temperature. The spread is the range of the methods' logarithms. rev-vdW-DF2 and optB88-vdW are close kin, so their agreement shows little. Gases are ideal, with their translation, rigid rotation, symmetry number and spin. Calculated vibrations are r²SCAN+rVV10's harmonic ones, of the whole molecule and of the surface's light atoms that it engages. A small imaginary one counts as real, and any under 50 cm⁻¹ is raised to that. Estimated vibrations come from a rule of ours, which turns a gas's rigid motions into soft vibrations and is fitted to calculated ones, so their prefactors are only typical ones. On 919 calculated states, most of them outside that fit, it misses the free energy's thermal part by 12% on average (about 13-fold in a rate at 280 °C), and by far more with bulky ligands, so it's shifted to match a like calculated state where there is one. For a bulky precursor that is bonded or reacting on an insulator's layer, that shift instead comes from fits of ours to how tightly its structure is held, made on about 4,000 calculated states. With each face left out in turn, they miss those states' thermal part by 5% on average (about threefold in a rate at 250 °C). They're less sure in the most crowded states, and at a top that is no saddle. On a conductor's layer the same fits are used, and are less sure, since they were made on insulators. They're corrected there by half of their mean miss on the clean face, for that precursor or else for others. Every site is taken to cover 0.2 nm², to match the calculated one, to ignore its neighbours and to trap each molecule that strikes it while it's empty. Desorption follows from that by detailed balance. “At once” marks a constant over kT/h, about 10¹³ s⁻¹, where this theory fails and no spread is given. A reaction's rate is how fast an unreacted site is converted for good, if that were its only reaction. A product can fall back until its by-product leaves, or until a further step uses it up, which is assumed to take a second. Only the time that a site spends unreacted is counted, so a rate can exceed that step's. A layer's group that leaves as a molecule counts as lost only once it's in the gas. An H atom that splits off an arriving molecule on a metal is assumed not to return. The rate includes the wait for a molecule, so it can't exceed the collisions, and methods that all reach that limit may still differ on the barrier. Tunnelling, other conformers and a weakly bound molecule's free gliding are left out, so the spread isn't the whole error. These are single steps on an ideal face, and not rates of growth.", "celsius": [150, 250, 350], "pressures_Pa": {"precursor": 10, "inhibitor": 100, "co-reactant": 100}}, "surfaces": {"W(110)": {"is": "bare W(110)", "work_function_eV": {"r²SCAN+rVV10": 4.99}}, "SiO₂": {"is": "amorphous SiO₂ with 4.1 OH per nm²", "note": "This is one patch of 1.5 nm² of one glass, whose sites differ from each other and from other patches'. It has strained small rings, and hollows about 5 Å deep.", "slab's_band_edges_from_the_vacuum_eV": {"r²SCAN+rVV10": {"highest_filled": -8.15, "lowest_empty": -1.93}, "HSE06-D3(BJ)": {"highest_filled": -9.09, "lowest_empty": -1.75}}}}, "precursor_on_the_clean_surfaces": {"W(110)": {"doubts": ["Some of these results are doubtful; see the notes after them."], "whole_molecule": {"held_by": "3 bonds between its Hf and the face's W, 7 bonds between its C and the face's W and 2 bonds between its N and the face's W", "shortest_distances_Å": {"its Hf to the face's W": 2.91, "its C to the face's W": 2.22, "its N to the face's W": 2.3}, "its_most_stretched_bond": "Hf–C, by 90%", "bader_charge_of_the_bound_molecule_e": -1.34, "binding_energy_eV": {"r²SCAN+rVV10": -4.46, "rev-vdW-DF2": -3.85, "optB88-vdW": -3.6, "spread": "0.86 eV (19%)"}, "vibrations": "calculated", "desorption": {"log10_prefactor_per_second_at_250_C": 22.3, "log10_rate_constant_per_second": {"r²SCAN+rVV10": [-31.5, -21.2, -14.2], "rev-vdW-DF2": [-24.2, -15.3, -9.3], "optB88-vdW": [-21.2, -12.9, -7.2], "spread": [10.3, 8.3, 7.0]}}}, "fastest_reaction_by_r²SCAN+rVV10_at_250_C": {"equation": "HfCp(NMe₂)₃ → C₁₁H₂₂HfN₃* + H*, by C–H scission", "doubts": ["Its top is the highest structure on the lowest way through all that DFT's search calculated, and may be no true saddle.", "Some of these results are doubtful; see the notes after them."], "sort": "scission of one of its C–H bonds", "lengths_at_its_top_Å": {"C–H, parting": 1.48}, "bader_charge_of_the_gas's_atoms_at_its_end_e": -2.16, "vibrations": "calculated", "log10_prefactor_per_second_at_250_C": 12.9, "notes_on_the_results": {"doubts": ["An approximate top stands in for its transition state, so its rate is rough.", "On its path the molecule comes near its periodic image, so the values include that contact."]}}, "other_reactions": [{"equation": "HfCp(NMe₂)₃ → Hf(C₅H₅)(NMe₂)₂* + NMe₂*", "doubts": ["Some of these results are doubtful; see the notes after them."], "notes_on_the_results": {"doubts": ["On its path the molecule comes near its periodic image, so the values include that contact.", "Its reaction energy is that of a lower form of the product, to which no way was calculated."]}}, {"equation": "HfCp(NMe₂)₃ → Hf(NMe₂)₃* + C₅H₅*", "no_result": "DFT followed it, but its top, its product or its rate was unsound, so its values are left out. As calculated it wasn't clearly faster than those that are given, though it might be."}], "notes_on_the_results": {"doubts": ["The bound molecule comes within 2.2 Å of its periodic image, so its energy includes that contact.", "The bound molecule has a bond far longer than in the gas (Hf–C, by 90%), so it's only loosely called whole. Its binding, and the barriers that count from it, are those of a molecule that has already opened or partly come apart."]}}, "SiO₂": {"doubts": ["Some of these results are doubtful; see the notes after them."], "whole_molecule": {"held_by": "1 hydrogen bond between its N and the face's H", "shortest_distances_Å": {"its N to the face's H": 1.6}, "its_most_stretched_bond": "Hf–N, by 5%", "bader_charge_of_the_bound_molecule_e": 0.15, "binding_energy_eV": {"r²SCAN+rVV10": -1.3, "rev-vdW-DF2": -1.15, "optB88-vdW": -1.51, "HSE06-D3(BJ)": -1.37, "ωB97M-V": -1.32, "spread": "0.36 eV (28%)"}, "vibrations": "calculated", "desorption": {"log10_prefactor_per_second_at_250_C": 20.6, "log10_rate_constant_per_second": {"r²SCAN+rVV10": [6.2, 9.0, 10.9], "rev-vdW-DF2": [8.0, 10.4, 12.0], "optB88-vdW": [3.7, 6.9, 9.1], "HSE06-D3(BJ)": [5.4, 8.3, 10.3], "ωB97M-V": [6.0, 8.8, 10.7], "spread": [4.3, 3.5, 2.9]}}}, "fastest_reaction_by_r²SCAN+rVV10_at_250_C": {"equation": "O–H* + HfCp(NMe₂)₃ → O–Hf(C₅H₅)(NMe₂)₂* + HNMe₂", "sort": "exchange of its NMe₂ with the face's O–H", "lengths_at_its_top_Å": {"O–H, parting": 1.85, "H–N, forming": 1.02, "Hf–O, forming": 2.92}, "reaction_energy_with_the_by_product_in_the_gas_eV": {"r²SCAN+rVV10": -1.74, "rev-vdW-DF2": -1.66, "optB88-vdW": -1.95, "HSE06-D3(BJ)": -1.9, "ωB97M-V": -1.85, "spread": "0.29 eV (17%)"}, "desorption_barrier_of_the_by_product_eV": {"r²SCAN+rVV10": 0.58, "rev-vdW-DF2": 0.46, "optB88-vdW": 0.57, "HSE06-D3(BJ)": 0.44, "ωB97M-V": 0.62, "spread": "0.18 eV (31%)"}, "vibrations": "calculated"}, "other_reactions": [{"equation": "O–H* + HfCp(NMe₂)₃ → O–Hf(NMe₂)₃* + CpH", "doubts": ["Some of these results are doubtful; see the notes after them."], "r²SCAN+rVV10": {"reaction_energy_with_the_by_product_in_the_gas_eV": -0.67}, "notes_on_the_results": {"doubts": ["Another proposed path, which might be lower, came to nothing in DFT."]}}], "notes_on_the_results": {"doubts": ["One of its paths starts from a minimum at about -1.8 eV in r²SCAN+rVV10, which lies below the bound molecule but wasn't counted as whole. A molecule that settles there is held more firmly, and may face higher barriers, than is given."]}}}, "inhibitor_on_the_clean_surfaces": {"W(110)": {"whole_molecule": {"held_by": "8 bonds between its C and the face's W and 4 bonds between its N and the face's W", "shortest_distances_Å": {"its C to the face's W": 2.2, "its N to the face's W": 2.17}, "its_most_stretched_bond": "N–N, by 13%", "bader_charge_of_the_bound_molecule_e": -1.95, "binding_energy_eV": {"r²SCAN+rVV10": -4.29, "rev-vdW-DF2": -3.74, "optB88-vdW": -3.42, "spread": "0.87 eV (20%)"}, "vibrations": "calculated", "desorption": {"log10_prefactor_per_second_at_250_C": 19.8, "log10_rate_constant_per_second": {"r²SCAN+rVV10": [-32.0, -22.1, -15.4], "rev-vdW-DF2": [-25.4, -16.8, -10.9], "optB88-vdW": [-21.7, -13.7, -8.4], "spread": [10.3, 8.4, 7.0]}}}, "fastest_reaction_by_r²SCAN+rVV10_at_250_C": {"equation": "benzotriazole → C₆H₅N₃*, with its ring open", "sort": "scission of its N–N bond", "lengths_at_its_top_Å": {"N–N, parting": 1.84}, "bader_charge_of_the_gas's_atoms_at_its_end_e": -2.5, "vibrations": "calculated", "log10_prefactor_per_second_at_250_C": 13.3}, "other_reactions": [{"equation": "benzotriazole → C₆H₄N₃* + H*, by C–H scission"}]}, "SiO₂": {"whole_molecule": {"held_by": "2 hydrogen bonds between its N and the face's H", "shortest_distances_Å": {"its N to the face's H": 1.7}, "bader_charge_of_the_bound_molecule_e": 0.1, "binding_energy_eV": {"r²SCAN+rVV10": -1.44, "rev-vdW-DF2": -1.39, "optB88-vdW": -1.66, "HSE06-D3(BJ)": -1.55, "ωB97M-V": -1.43, "spread": "0.27 eV (19%)"}, "vibrations": "calculated", "desorption": {"log10_prefactor_per_second_at_250_C": 18.7, "log10_rate_constant_per_second": {"r²SCAN+rVV10": [2.7, 5.8, 7.9], "rev-vdW-DF2": [3.4, 6.4, 8.3], "optB88-vdW": [0.2, 3.7, 6.1], "HSE06-D3(BJ)": [1.4, 4.8, 7.0], "ωB97M-V": [2.9, 5.9, 8.0], "spread": [3.2, 2.7, 2.2]}}}, "fastest_reaction_by_r²SCAN+rVV10_at_250_C": {"equation": "OH* + benzotriazole → C₆H₄N₃* + H₂O", "sort": "condensation of its N–H with the face's O–H group", "lengths_at_its_top_Å": {"N–H, parting": 1.22, "Si–O, parting": 1.82, "H–O, forming": 1.28, "Si–N, forming": 1.91}, "reaction_energy_with_the_by_product_in_the_gas_eV": {"r²SCAN+rVV10": 0.19, "rev-vdW-DF2": 0.13, "optB88-vdW": -0.02, "HSE06-D3(BJ)": 0.1, "ωB97M-V": 0.19, "spread": "0.21 eV (111%)"}, "desorption_barrier_of_the_by_product_eV": {"r²SCAN+rVV10": 0.6, "rev-vdW-DF2": 0.55, "optB88-vdW": 0.6, "HSE06-D3(BJ)": 0.57, "ωB97M-V": 0.56, "spread": "0.05 eV (8%)"}, "vibrations": "calculated", "log10_prefactor_per_second_at_250_C": 12.7}, "other_reactions": [{"equation": "benzotriazole → C₆H₄N₃* + H*, by N–H scission, opening one of the face's Si–O bonds", "notes_on_the_results": {"doubts": ["At 250 °C its product mostly falls back."]}}]}}, "inhibitor_layers": {"W(110)": {"form": "a layer of C₆H₅N₃ from benzotriazole, held by N–W and C–W bonds (benzotriazole → C₆H₅N₃*)", "molecules_in_the_cell": 3, "molecules_per_nm2": 2.0, "height_Å": 3.4, "bonds_to_the_face": {"C–W": {"for_each_molecule": 7.0, "mean_Å": 2.44}, "N–W": {"for_each_molecule": 6.0, "mean_Å": 2.15}}, "share_of_the_face_hidden_from_above": 0.83, "widest_opening_from_above_Å": 2.2, "widest_opening_with_one_missing_Å": 6.3, "energy_of_adding_the_first_eV": {"r²SCAN+rVV10": -6.11, "rev-vdW-DF2": -5.5, "optB88-vdW": -5.25, "spread": "0.86 eV (14%)"}}, "SiO₂": {"form": "a layer of C₆H₄N₃ from benzotriazole, held by N–Si bonds, in place of some of the face's OH (benzotriazole + OH* → C₆H₄N₃* + H₂O)", "molecules_in_the_cell": 3, "molecules_per_nm2": 2.1, "height_Å": 3.6, "bonds_to_the_face": {"N–Si": {"for_each_molecule": 1.0, "mean_Å": 1.79}}, "hydrogen_bonds": {"the face's O–H to its N": {"for_each_molecule": 1.0, "mean_Å": 1.79}}, "share_of_the_face_hidden_from_above": 0.64, "widest_opening_from_above_Å": 4.7, "widest_opening_with_one_missing_Å": 5.4, "face's_protons_left_in_the_cell": {"O–H": 3}, "energy_of_adding_the_first_eV": {"r²SCAN+rVV10": 0.12, "rev-vdW-DF2": 0.11, "optB88-vdW": -0.05, "HSE06-D3(BJ)": 0.04, "ωB97M-V": 0.16, "spread": "0.21 eV (175%)"}, "loss_by_heat": {"equation": "C₆H₄N₃* + H* → benzotriazole", "doubts": ["Some of these results are doubtful; see the notes after them."], "note": "In r²SCAN+rVV10 its top is crossed far faster than this, and the rate is set by the escape of what leaves.", "reaction_energy_with_the_by_product_adsorbed_eV": {"r²SCAN+rVV10": 1.84, "rev-vdW-DF2": 1.77, "optB88-vdW": 1.77, "HSE06-D3(BJ)": 1.94, "ωB97M-V": 1.64, "spread": "0.30 eV (16%)"}, "reaction_energy_with_the_by_product_in_the_gas_eV": {"r²SCAN+rVV10": 2.76, "rev-vdW-DF2": 2.63, "optB88-vdW": 2.88, "HSE06-D3(BJ)": 2.94, "ωB97M-V": 2.63, "spread": "0.31 eV (11%)"}, "vibrations": "calculated", "log10_rate_per_molecule_per_second": {"r²SCAN+rVV10": [-13.6, -7.5, -3.4], "rev-vdW-DF2": [-12.1, -6.3, -2.4], "optB88-vdW": [-15.0, -8.6, -4.4], "HSE06-D3(BJ)": [-15.7, -9.3, -4.9], "ωB97M-V": [-12.1, -6.3, -2.4], "spread": [3.6, 3.0, 2.5]}, "notes_on_the_results": {"doubts": ["One of its bonds parts where no saddle was located, so its saddle is that of another stage.", "The layer is crowded, in that its weakest molecule gains 0.4 eV less than a lone one in r²SCAN+rVV10. Any one molecule's loss can relieve that, so a fast loss may only thin the layer."]}}, "loss_by_H₂O": {"equation": "C₆H₄N₃* + H₂O → benzotriazole + OH*", "doubts": ["Some of these results are doubtful; see the notes after them."], "reaction_energy_with_the_by_product_in_the_gas_eV": {"r²SCAN+rVV10": -0.25, "rev-vdW-DF2": -0.22, "optB88-vdW": -0.03, "HSE06-D3(BJ)": -0.17, "ωB97M-V": -0.21, "spread": "0.22 eV (88%)"}, "vibrations": "calculated", "log10_rate_per_molecule_per_second": {"r²SCAN+rVV10": [2.3, 2.2, 2.1], "rev-vdW-DF2": [1.4, 1.4, 1.4], "optB88-vdW": [1.1, 1.2, 1.3], "HSE06-D3(BJ)": [0.9, 1.0, 1.1], "ωB97M-V": [0.6, 0.8, 0.9], "spread": [1.7, 1.4, 1.2]}, "notes_on_the_results": {"doubts": ["A stretch of its way has no located saddle, and a higher one may lie there.", "The layer is crowded, in that its weakest molecule gains 0.4 eV less than a lone one in r²SCAN+rVV10. Any one molecule's loss can relieve that, so a fast loss may only thin the layer."]}}, "notes_on_the_results": {"doubts": ["At 200 °C, with the inhibitor at 100 Pa and what it gives off at 0.1 Pa, this layer's free energy is about 0.7 eV a cell above that of the clean face, by r²SCAN+rVV10 and a lone molecule's thermal terms. So it would fill only with more of the inhibitor, or less of that gas."]}}}, "precursor_on_a_full_layer": {"W(110)": {"cell": "1.48 nm², with 126 atoms in the slab and its layer, 2×2 k-points and a cutoff of 510 eV", "not_searched": ["The clean face's reaction HfCp(NMe₂)₃ → Hf(NMe₂)₃* + C₅H₅* wasn't searched here."], "whole_molecule": {"held_by": "hydrogen bonding of its N to an inhibitor's H", "shortest_distances_Å": {"its N to an inhibitor's H": 2.35}, "height_of_its_Hf_above_the_undisturbed_layer's_highest_heavy_atom_Å": 2.0, "bader_charge_of_the_bound_molecule_e": 0.02, "binding_energy_eV": {"r²SCAN+rVV10": -1.25, "rev-vdW-DF2": -1.04, "optB88-vdW": -1.34, "spread": "0.30 eV (24%)"}, "vibrations": "estimated", "desorption": {"log10_prefactor_per_second_at_250_C": 19.1, "log10_rate_constant_per_second": {"r²SCAN+rVV10": [5.5, 8.1, 9.9], "rev-vdW-DF2": [8.0, 10.2, 11.6], "optB88-vdW": [4.5, 7.3, 9.2], "spread": [3.5, 2.9, 2.4]}}}, "fastest_reaction_by_r²SCAN+rVV10_at_250_C": {"equation": "HfCp(NMe₂)₃ → C₁₁H₂₂HfN₃* + H*, by C–H scission", "doubts": ["Some of these results are doubtful; see the notes after them."], "sort": "scission of one of its C–H bonds", "lengths_at_its_top_Å": {"C–H, parting": 1.83}, "reaction_energy_eV": {"r²SCAN+rVV10": -0.49, "rev-vdW-DF2": -0.33, "optB88-vdW": -0.57, "spread": "0.24 eV (49%)"}, "vibrations": "estimated", "log10_prefactor_per_second_at_250_C": 12.0, "notes_on_the_results": {"doubts": ["By r²SCAN+rVV10 at 250 °C its H could return within a second, so its rate holds only if that H is carried off.", "Its saddle wasn't followed down to the reactants and the products.", "Its product has a HfC₁₁H₂₂N₃ with no bond to the face or the layer. Whether that would stay wasn't calculated."]}}, "other_reactions": [{"equation": "HfCp(NMe₂)₃ → Hf(C₅H₅)(NMe₂)₂* + NMe₂*", "doubts": ["Some of these results are doubtful; see the notes after them."], "r²SCAN+rVV10": {"reaction_energy_eV": 0.41}, "notes_on_the_results": {"doubts": ["At 250 °C its product mostly falls back.", "Its saddle wasn't followed down to the reactants and the products."]}}]}, "SiO₂": {"note": "These take the layer as given, though r²SCAN+rVV10 doesn't show it to stay at 150 °C.", "not_searched": ["The clean face's reaction O–H* + HfCp(NMe₂)₃ → O–Hf(NMe₂)₃* + CpH wasn't searched here."], "whole_molecule": {"held_by": "no bond or hydrogen bond, going by distances", "shortest_distances_Å": {"its H to an inhibitor's N": 2.4}, "height_of_its_Hf_above_the_undisturbed_layer's_highest_heavy_atom_Å": 0.5, "bader_charge_of_the_bound_molecule_e": 0.02, "binding_energy_eV": {"r²SCAN+rVV10": -0.98, "rev-vdW-DF2": -0.91, "optB88-vdW": -1.36, "HSE06-D3(BJ)": -1.08, "ωB97M-V": -1.13, "spread": "0.45 eV (46%)"}, "vibrations": "estimated", "desorption": {"log10_prefactor_per_second_at_250_C": 19.1, "log10_rate_constant_per_second": {"r²SCAN+rVV10": [8.8, 10.8, 12.1], "rev-vdW-DF2": [9.6, 11.5, 12.7], "optB88-vdW": [4.3, 7.1, 9.0], "HSE06-D3(BJ)": [7.6, 9.8, 11.3], "ωB97M-V": [6.9, 9.3, 10.8], "spread": [5.3, 4.4, 3.7]}}}, "other_reactions": [{"equation": "[C₆H₄N₃]* + HfCp(NMe₂)₃ → NMe₂* + [C₆H₄N₃]Hf(C₅H₅)(NMe₂)₂, where the inhibitor's group is in square brackets", "doubts": ["Some of these results are doubtful; see the notes after them."], "r²SCAN+rVV10": {"reaction_energy_with_the_by_product_in_the_gas_eV": -0.49}, "notes_on_the_results": {"doubts": ["Its saddle wasn't followed down to the reactants and the products."]}}]}}, "precursor_on_a_layer_with_one_molecule_missing": {"W(110)": {"cell": "1.48 nm², with 112 atoms in the slab and its layer, 2×2 k-points and a cutoff of 510 eV", "not_searched": ["No further reaction was searched, since in the learned potential the precursor reacts freely with the face itself."], "whole_molecule": {"held_by": "bonding of its C to the face's W", "shortest_distances_Å": {"its C to the face's W": 2.14}, "height_of_its_Hf_above_the_undisturbed_layer's_highest_heavy_atom_Å": 2.0, "bader_charge_of_the_bound_molecule_e": -1.05, "binding_energy_eV": {"r²SCAN+rVV10": -2.42, "rev-vdW-DF2": -2.05, "optB88-vdW": -1.99, "spread": "0.43 eV (18%)"}, "vibrations": "estimated", "desorption": {"log10_prefactor_per_second_at_250_C": 20.3, "log10_rate_constant_per_second": {"r²SCAN+rVV10": [-8.7, -3.2, 0.6], "rev-vdW-DF2": [-4.4, 0.3, 3.5], "optB88-vdW": [-3.7, 0.9, 4.0], "spread": [5.0, 4.1, 3.4]}}}, "fastest_reaction_by_r²SCAN+rVV10_at_250_C": {"equation": "HfCp(NMe₂)₃ → C₁₁H₂₂HfN₃* + H*, by C–H scission", "doubts": ["Some of these results are doubtful; see the notes after them."], "sort": "scission of one of its C–H bonds", "lengths_at_its_top_Å": {"C–H, parting": 1.45}, "reaction_energy_eV": {"r²SCAN+rVV10": -2.51, "rev-vdW-DF2": -2.09, "optB88-vdW": -2.15, "spread": "0.42 eV (17%)"}, "vibrations": "estimated", "log10_prefactor_per_second_at_250_C": 13.9, "notes_on_the_results": {"doubts": ["By r²SCAN+rVV10 at 250 °C its H could return within a second, so its rate holds only if that H is carried off."]}}}, "SiO₂": {"note": "These take the layer as given, though r²SCAN+rVV10 doesn't show it to stay at 150 °C.", "not_searched": ["The clean face's reaction O–H* + HfCp(NMe₂)₃ → O–Hf(NMe₂)₃* + CpH wasn't searched here."], "whole_molecule": {"held_by": "no bond or hydrogen bond, going by distances", "shortest_distances_Å": {"its H to the face's O": 2.25}, "height_of_its_Hf_above_the_undisturbed_layer's_highest_heavy_atom_Å": 0.8, "bader_charge_of_the_bound_molecule_e": 0.04, "binding_energy_eV": {"r²SCAN+rVV10": -0.96, "rev-vdW-DF2": -0.87, "optB88-vdW": -1.25, "HSE06-D3(BJ)": -1.01, "ωB97M-V": -1.1, "spread": "0.38 eV (40%)"}, "vibrations": "estimated", "desorption": {"log10_prefactor_per_second_at_250_C": 19.1, "log10_rate_constant_per_second": {"r²SCAN+rVV10": [9.0, 10.9, 12.2], "rev-vdW-DF2": [10.1, 11.8, 13.0], "optB88-vdW": [5.5, 8.1, 9.9], "HSE06-D3(BJ)": [8.4, 10.5, 11.8], "ωB97M-V": [7.3, 9.6, 11.1], "spread": [4.6, 3.7, 3.1]}}}, "other_reactions": [{"equation": "[C₆H₄N₃]* + HfCp(NMe₂)₃ → NMe₂* + [C₆H₄N₃]Hf(C₅H₅)(NMe₂)₂, where the inhibitor's group is in square brackets", "doubts": ["Some of these results are doubtful; see the notes after them."], "r²SCAN+rVV10": {"reaction_energy_with_the_by_product_in_the_gas_eV": -0.55}, "notes_on_the_results": {"doubts": ["Its saddle wasn't followed down to the reactants and the products.", "The surface without what leaves was built afresh from the undisturbed layer, which gave a lower form than the search's own. No path to that form was searched.", "The search met a form of the layer that lies 0.20 eV below the one that it was given, and its energies count from that."]}}], "notes_on_the_results": {"doubts": ["The search met a form of the layer that lies 0.20 eV below the one that it was given, and its energies count from that."]}}}, "comparison": {"about": "These are calculated steps on ideal slabs, and no forecast of whether or where a film grows, even where the methods agree. A rule that we built on such steps called 22 of 50 published cases of selective deposition rightly (44%), where always saying “no selectivity” gets 25. What follows comes from the same states as the rates above. The precursor's uptake is how often an empty site gains it for at least a second. Where the bound molecule stays that long, every collision is assumed to count, less any that a calculated saddle before that state turns back. Otherwise it's the collisions times the chance of its likeliest reaction that leaves its central atom there. It has a range where a product can fall back or carry that atom off, or where the whole molecule, if it ignored its neighbours, would fill most sites but leaves within a second, as the further step that uses that state up takes a second or no time. Where r²SCAN+rVV10 has a by-product leave within that second, its calculated exit is the further step, and gives no range. By our own criterion the inhibitor stays where a lone molecule takes the layer's form within 100 s at 100 Pa, and then can't return to the gas within a second. A form that loses an H to a metal, or an acidic one to a bare metallic nitride's N or a metal's adsorbed O (whose hop to the metal is assumed), stays instead unless it's over 0.2 eV uphill in free energy, with that H adsorbed or gone as H₂ at 0.1 Pa, and always where we lack the H's energy. The layer is then taken to be complete, unless heat removes one of its molecules, or takes one over the top of a scission on a metal (other than a β hydrogen's), within a second, which may only thin it, and the precursor then has no rate. Nor has it where a form that wouldn't last crosses such a top, or loses one of two fragments other than H, sooner than it returns to the gas. Otherwise, where no form stays the surface is taken to be clean, though a few molecules may still break there, and where only another form does, whose layer wasn't calculated, the precursor has no rate. A layer is full by our own cut-off on what a further molecule gains, and a missing molecule's site is as it was before the inhibitor came. Further bonds, cross-links and reactions of a molecule's leftover ligands are left out, and only a few sorts of loss were searched. A form that has given off a by-product is assumed not to return, though on a hydroxylated oxide it might, by taking a neighbouring OH's proton.", "the_inhibitor's_fate": {"W(110)": {"note": "These leave out its decomposition, which has no calculated rate.", "r²SCAN+rVV10": ["stays unless it decomposes", "stays unless it decomposes", "stays unless it decomposes"], "rev-vdW-DF2": ["stays unless it decomposes", "stays unless it decomposes", "stays unless it decomposes"], "optB88-vdW": ["stays unless it decomposes", "stays unless it decomposes", "stays unless it decomposes"]}, "SiO₂": {"r²SCAN+rVV10": ["reacts too slowly to stay", "stays only if its by-product can't return", "stays only if its by-product can't return"], "rev-vdW-DF2": ["stays only if its by-product can't return", "stays only if its by-product can't return", "stays only if its by-product can't return"], "optB88-vdW": ["reacts too slowly to stay", "stays but may not fill its layer", "stays but may not fill its layer"], "HSE06-D3(BJ)": ["reacts too slowly to stay", "stays but may not fill its layer", "stays but may not fill its layer"], "ωB97M-V": ["reacts too slowly to stay", "stays only if its by-product can't return", "stays only if its by-product can't return"]}}, "log10_of_the_precursor's_uptake_on_W(110)_over_that_on_SiO₂": {"without the inhibitor": {"r²SCAN+rVV10": [0.0, 0.0, 0.0], "rev-vdW-DF2": [0.0, 0.0, 0.0], "optB88-vdW": [0.0, 0.0, 0.0], "spread": [0.0, 0.0, 0.0]}}, "at_250_C": {"the inhibitor": "By r²SCAN+rVV10, on W(110) the inhibitor stays unless it decomposes, and on SiO₂ it stays only if its by-product can't return. On W(110) one more molecule would still lower the free energy, by about 1.3 eV, so a real layer is probably denser, and may block better. On W(110) no rate is given for the layer's loss by heat or H₂O. On SiO₂ H₂O removes a better-held molecule of the layer in very roughly 10^-2 s (C₆H₄N₃* + H₂O → benzotriazole + OH*, -0.3 eV), which may only thin it, as it's crowded. What that leaves can differ from the calculated gap. On SiO₂ the full layer's free energy is about 0.7 eV a cell above that of the clean face, with its by-product at 0.1 Pa, so it may not fill.", "without the inhibitor": "By r²SCAN+rVV10, on W(110) the precursor binds by 4.5 eV and stays, and is assumed to be taken up at every collision, which is an upper limit, as any barrier on its way in is left out. On W(110) its bound state already has a bond far longer than in the gas, and so is partly reacted. On SiO₂ the precursor is taken up by reacting (O–H* + HfCp(NMe₂)₃ → O–Hf(C₅H₅)(NMe₂)₂* + HNMe₂), at about 10^4 s⁻¹. Its calculated uptake is within tenfold on the two by all 3 methods. It's over 1 s⁻¹ on both by all 3 methods."}}, "run_times": {"about": "Measured hours of all the calculations that this pair draws on, most of which other records share. A card is a GPU.", "programs": ["dft", "dft", "PET-MAD-S 1.6.0", "dft-python", "simple-dftd3 1.7"], "r²SCAN+rVV10": {"core_hours": 1463.83, "card_hours": 0.39}, "rev-vdW-DF2": {"core_hours": 118.72}, "optB88-vdW": {"core_hours": 120.99}, "HSE06-D3(BJ)": {"core_hours": 4.22, "card_hours": 0.28}, "ωB97M-V": {"core_hours": 97.16, "card_hours": 0.53}, "searches, and other runs": {"core_hours": 581.19, "card_hours": 0.35}}}